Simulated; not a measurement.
{"formula": "ScIrIn5", "space_group": "P4/mmm", "property": "orbital make-up of the electronic states", "method": {"name": "r²SCAN, with Löwdin's projections of the states", "program": "our DFT code", "known_error": "In our tests on 61 crystals, our DFT code and VASP agreed within 0.05 eV on a centre and 1 point on a share nine times in ten, but another choice of orbitals often changes a share by 10 to 60% of itself, and typically moves a centre by 0.1 eV, or by 0.3 for an early metal's d and 0.7 for a metal's p."}, "notes": ["Our DFT code projects the states on free atoms' orbitals, made orthogonal by Löwdin's method, and our own script averages over energy, so counts and shares are approximate.", "A shell's centre is the mean energy of the middle 80% of its filled states, over all its element's atoms, and its marks are the means around their 10% and 90% points. Its count includes its share of the bonds, so a formally empty shell has one too.", "Energies are from the Fermi level, and states are counted down to −12 eV, or −17 for Sc 3d, In 5s and In 5p. A shell may have gaps between its marks, so its centre is a mean and needn't be a level. Weight in a distant band can pull a mark far out, and the centre too.", "Densities of states are of both spins, and are converged to about 5%, except beside narrow peaks and in dips. Those at the Fermi level are averaged over about 0.1 eV, so beside a steep edge they take in its tail.", "The rest of the states lies in shells that aren't named, such as most elements' outer s, or in no orbital, as between the atoms. Most metals' empty p shells aren't projected on, so their neighbours' counts and shares take in part of that weight.", "The d shell of Sc is wide enough to take in part of the neighbours' states, so its weight in the filled states and at the Fermi level can be too high.", "These states are calculated without spin–orbit coupling, which would split In 5p and Ir 5d."], "structure": {"cell": {"a": 4.589, "c": 7.289}, "sites": [["Sc", "1a", 0, 0, 0], ["Ir", "1b", 0, 0, 0.5], ["In", "1c", 0.5, 0.5, 0], ["In", "4i", 0, 0.5, 0.2945]], "relaxed_in": "r²SCAN", "starting_structure": "a calculated one from the Alexandria database"}, "values": {"filled_shells": {"Sc 3d": {"electrons_per_atom": 2.0, "centre_eV": -1.91, "lower_mark_eV": -5.4, "upper_mark_eV": -0.3}, "Ir 5d": {"electrons_per_atom": 8.2, "centre_eV": -2.78, "lower_mark_eV": -4.6, "upper_mark_eV": -1.2}, "In 5s": {"electrons_per_atom": 1.1, "centre_eV": -6.12, "lower_mark_eV": -9.2, "upper_mark_eV": -2.4}, "In 5p": {"electrons_per_atom": 2.1, "centre_eV": -3.71, "lower_mark_eV": -7.9, "upper_mark_eV": -0.9}}, "states_at_the_fermi_level_per_eV_per_atom": 0.32, "mean_states_per_eV_per_atom_in_ranges_from_the_fermi_level": {"−1.5 to 0 eV": 0.42, "−0.3 to 0 eV": 0.33, "0 to 0.3 eV": 0.31, "0 to 1.5 eV": 0.52}, "shares_at_the_fermi_level_percent": {"In 5p": 44, "Sc 3d": 26, "Ir 5d": 16, "In 5s": 10, "the rest": 4}, "states_at_the_fermi_level_per_eV_per_atom_of_its_element": {"Sc 3d": 0.58, "Ir 5d": 0.35, "In 5s": 0.047, "In 5p": 0.2}}, "ground_state": {"method": "r²SCAN", "program": "our DFT code", "energy_above_hull_meV_per_atom": 0, "magnetic_order": "none"}, "notes_on_the_results": {"notes": ["Within 1.5 eV of the Fermi level the density of states, per eV and atom and averaged over about 0.1 eV, is highest (1.08) at the upper end of that range. Within 1.5 eV of the Fermi level it is lowest (0.30) at +0.10 eV."]}, "run_times": {"this_property": ["Our DFT code, r²SCAN single point with density of states (7 atoms, 320 k-points, 1,764-point k-mesh for the density of states): 35 s on 4 vCPUs (AMD EPYC)."]}}